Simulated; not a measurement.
{"formula": "MnNi2Pd8", "space_group": "C2/m", "property": "relaxed structure and formation energy", "method": {"name": "r²SCAN", "program": "dft", "known_error": "On magnetic metals in our tests, it missed measured formation enthalpies by 0.08 eV per atom and volumes by 2% on average. Its competing phases and elements may have used any of our builds. Put on one zero, their energies agreed within 0.13 meV per atom in nine of ten, but about one magnetic run in fifty ended in another state."}, "notes": ["A learned potential took the relaxation's first steps, and DFT finished it. No distortion of lower symmetry was looked for, except any that an order of spins or orbitals brings, so the crystal may be unstable against one.", "The hull is built from a list of measured and predicted phases of these elements, in the same method. Most of those were relaxed by a learned potential and then loosely by DFT, which in a few left the potential's cell as it was.", "In our tests the cohesive energies of 22 transition metals missed by 0.4 eV per atom on average, and a compound carries its elements' errors in proportion.", "The states at the Fermi level are averaged over about 0.1 eV.", "A label such as Pd1 counts that element's sites, in the structure's order.", "The formation energy is relative to antiferromagnetic δ-Mn (lower in r²SCAN than its usual form), ferromagnetic fcc Ni and fcc Pd (ferromagnetic in r²SCAN, unlike the real metal; the moments lower that metal by about 10 meV per Pd atom).", "Our list of phases has no other structure of this formula, so none was compared.", "r²SCAN can give a metal moments that are too large, or that the real one lacks, and can choose the wrong order."], "structure": {"cell": {"a": 13.784, "b": 3.898, "c": 6.111, "beta": 106.65}, "sites": [["Mn", "2a", 0, 0, 0], ["Ni", "4i", 0.2735, 0, 0.3617], ["Pd", "4i", 0.0979, 0, 0.4606], ["Pd", "4i", 0.1817, 0, 0.9206], ["Pd", "4i", 0.3567, 0, 0.8009], ["Pd", "4i", 0.4543, 0, 0.2705]], "relaxed_in": "r²SCAN", "before_relaxation": {"source": "a calculated one from the Alexandria database", "space_group": "C2/m", "cell": {"a": 13.887, "b": 3.921, "c": 6.164, "beta": 106.32}, "sites": [["Mn", "2a", 0, 0, 0], ["Ni", "4i", 0.2742, 0, 0.3654], ["Pd", "4i", 0.0977, 0, 0.4577], ["Pd", "4i", 0.182, 0, 0.9175], ["Pd", "4i", 0.359, 0, 0.8048], ["Pd", "4i", 0.4536, 0, 0.2697]]}}, "values": {"formation_energy_eV_per_atom": -0.124, "energy_above_hull_meV_per_atom": 26, "cohesive_energy_eV_per_atom": 4.25, "band_gap_eV": 0.0, "states_at_fermi_level_per_eV_per_atom": 0.76, "unenhanced_sommerfeld_coefficient_mJ_per_K2_per_mol_of_atoms": 1.8, "density_g_per_cm3": 10.81, "volume_Å3_per_atom": 14.3, "magnetic_order": "ferromagnetic", "kind_of_order_is_decided_in_this_method": true, "net_moment_μB_per_formula_unit": 8.66, "dimensions_of_bonding": 3, "is_polar": false, "nearest_neighbours_Å": {"Ni–Pd": 2.6, "Mn–Pd": 2.68}, "neighbours": {"Mn": "12 Pd at 2.68 to 2.79 Å [cuboctahedron]", "Ni": "10 Pd at 2.60 to 2.79 Å and 2 Ni at 2.78 Å [cuboctahedron]", "Pd1": "3 Ni (2 at 2.65 and 1 at 2.66 Å), 8 Pd at 2.71 to 2.87 Å and 1 Mn at 2.75 Å [cuboctahedron]", "Pd2": "3 Ni (1 at 2.63 and 2 at 2.79 Å), 1 Mn at 2.68 Å and 8 Pd at 2.69 to 2.74 Å [cuboctahedron]", "Pd3": "3 Ni (1 at 2.60 and 2 at 2.64 Å), 7 Pd at 2.71 to 2.80 Å and 2 Mn at 2.79 Å [cuboctahedron]", "Pd4": "1 Ni at 2.70 Å, 9 Pd at 2.72 to 2.80 Å and 2 Mn at 2.74 Å [cuboctahedron]"}, "shortest_distances_of_other_pairs_Å": {"Mn–Ni": 3.78, "Mn–Mn": 3.9}, "lowest_mixture_of_other_formulas": [{"formula": "MnPd5", "space_group": "Cmmm", "share_of_atoms": 0.545, "formation_energy_eV_per_atom": -0.261, "structure_is_by_analogy": true}, {"formula": "NiPd3", "space_group": "P4/mmm", "share_of_atoms": 0.364, "formation_energy_eV_per_atom": -0.023, "structure_is_by_analogy": true}, {"formula": "Ni", "share_of_atoms": 0.091}], "energy_above_that_mixture_meV_per_atom": 26}, "run_times": {"relaxation_and_ground_state": ["The learned potential PET-OMat, first guess at the structure, which DFT may not use (11 atoms): 10 s on 4 vCPUs (AMD EPYC).", "r²SCAN single point (11 atoms, 72 k-points, spin-polarised): 23 s on 4 vCPUs (AMD EPYC).", "r²SCAN single point, 14 runs (spin-polarised): from 13 s (11 atoms, 225 k-points, light settings) to 80 s (44 atoms, 60 k-points, light settings) on 16 vCPUs (AMD EPYC), summing to 8.4 min.", "r²SCAN relaxation, 3 runs (spin-polarised): from 29 s (11 atoms, 240 k-points, 5 steps) to 54 s (11 atoms, 600 k-points, 5 steps) on 16 vCPUs (AMD EPYC), summing to 1.9 min.", "r²SCAN single point with band energies, 2 runs (11 atoms, 600 k-points, bands at 202 k-points, spin-polarised): 47 to 53 s each on 16 vCPUs (AMD EPYC).", "Together these used 3.2 vCPU-hours."]}}